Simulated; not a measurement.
{"formula": "YIr2Si4", "space_group": "Pnma", "property": "relaxed structure and formation energy", "method": {"name": "r²SCAN", "program": "dft", "known_error": "On alloys and other crystals with few anions or none in our tests, it missed measured formation enthalpies by 0.05 eV per atom and volumes by 1.5% on average. Its competing phases and elements may have used any of our builds. Put on one zero, their energies agreed within 0.13 meV per atom in nine of ten, but about one magnetic run in fifty ended in another state."}, "notes": ["A learned potential took the relaxation's first steps, and DFT finished it. No distortion of lower symmetry was looked for, except any that an order of spins or orbitals brings, so the crystal may be unstable against one.", "The values with spin–orbit coupling rest on a further run, with no atom moved. All the others leave it out.", "The hull is built from a list of measured and predicted phases of these elements, in the same method. Most of those were relaxed by a learned potential and then loosely by DFT, which in a few left the potential's cell as it was.", "In our tests the cohesive energies of 22 transition metals missed by 0.4 eV per atom on average, and a compound carries its elements' errors in proportion.", "The states at the Fermi level are averaged over about 0.1 eV.", "A label such as Ir1 counts that element's sites, in the structure's order.", "The formation energy is relative to hcp Y (ferromagnetic in r²SCAN, unlike the real metal; the moments lower that metal by about 40 meV per Y atom), fcc Ir and diamond Si.", "Our list of phases has no other structure of this formula, so none was compared."], "structure": {"cell": {"a": 16.529, "b": 4.105, "c": 6.462}, "sites": [["Y", "4c", 0.141, 0.25, 0.0032], ["Ir", "4c", 0.2125, 0.25, 0.4799], ["Ir", "4c", 0.4669, 0.25, 0.2481], ["Si", "4c", 0.0649, 0.25, 0.5367], ["Si", "4c", 0.3052, 0.25, 0.7766], ["Si", "4c", 0.319, 0.25, 0.1851], ["Si", "4c", 0.4675, 0.25, 0.6339]], "relaxed_in": "r²SCAN", "before_relaxation": {"source": "a calculated one from the Alexandria database", "space_group": "Pnma", "cell": {"a": 16.576, "b": 4.154, "c": 6.447}, "sites": [["Y", "4c", 0.1412, 0.25, 0.0043], ["Ir", "4c", 0.2127, 0.25, 0.4833], ["Ir", "4c", 0.4666, 0.25, 0.2483], ["Si", "4c", 0.0651, 0.25, 0.5364], ["Si", "4c", 0.3076, 0.25, 0.7808], ["Si", "4c", 0.3182, 0.25, 0.1891], ["Si", "4c", 0.4667, 0.25, 0.6369]]}}, "values": {"formation_energy_eV_per_atom": -0.82, "energy_above_hull_meV_per_atom": 74, "cohesive_energy_eV_per_atom": 6.11, "band_gap_eV": 0.0, "states_at_fermi_level_per_eV_per_atom": 0.18, "unenhanced_sommerfeld_coefficient_mJ_per_K2_per_mol_of_atoms": 0.43, "density_g_per_cm3": 8.87, "volume_Å3_per_atom": 15.66, "magnetic_order": "none", "formation_energy_with_spin_orbit_eV_per_atom": -0.815, "band_gap_with_spin_orbit_eV": 0.0, "states_at_fermi_level_with_spin_orbit_per_eV_per_atom": 0.18, "dimensions_of_bonding": 3, "is_polar": false, "nearest_neighbours_Å": {"Ir–Si": 2.44, "Y–Si": 2.85}, "neighbours": {"Y": "10 Si at 2.85 to 3.27 Å and 6 Ir (4 at 3.18 and 2 at 3.30 Å) [1 more Si at 3.67 Å]", "Ir1 and Ir2": "7 Si at 2.44 to 2.59 Å and 3 Y at 3.18 to 3.30 Å", "Si1": "4 Ir (1 at 2.45, 1 at 2.47 and 2 at 2.52 Å), 5 Si (1 at 2.67, 2 at 2.97 and 2 at 3.01 Å) and 1 Y at 3.27 Å [1 more Y at 3.67 Å]", "Si2 and Si4": "3 Ir at 2.44 to 2.49 Å, 4 Si at 2.65 to 2.96 Å and 3 Y at 2.85 to 3.08 Å", "Si3": "4 Ir (1 at 2.48, 2 at 2.50 and 1 at 2.59 Å), 5 Si (1 at 2.65, 2 at 2.96 and 2 at 2.97 Å) and 3 Y (2 at 2.98 and 1 at 3.17 Å)"}, "shortest_distances_of_other_pairs_Å": {"Ir–Ir": 3.96}, "lowest_mixture_of_other_formulas": [{"formula": "YIr3Si7", "space_group": "R-3c", "share_of_atoms": 0.524, "formation_energy_eV_per_atom": -0.754, "structure_is_by_analogy": true}, {"formula": "Y2Ir3Si5", "space_group": "Ibam", "share_of_atoms": 0.476, "formation_energy_eV_per_atom": -1.048, "structure_is_from": "the Materials Project"}], "energy_above_that_mixture_meV_per_atom": 74}, "notes_on_the_results": {"notes": ["No lower state came from starting with parallel spins."]}, "run_times": {"relaxation_and_ground_state": ["The learned potential PET-MAD, first guess at the structure, which DFT may not use (28 atoms): 11 s on 4 vCPUs (AMD EPYC).", "r²SCAN single point (28 atoms, 24 k-points, spin-polarised): 35 s on 4 vCPUs (Intel Xeon).", "r²SCAN single point, 4 runs (28 atoms): from 7 s (84 k-points, light settings) to 40 s (84 k-points, spin-polarised, light settings) on 16 vCPUs (Intel Xeon), summing to 75 s.", "r²SCAN relaxation (28 atoms, 100 k-points, 8 steps): 14 s on 16 vCPUs (AMD EPYC).", "r²SCAN single point with band energies (28 atoms, 100 k-points, bands at 120 k-points): 50 s on 16 vCPUs (Intel Xeon).", "r²SCAN single point with density of states (28 atoms, 64 k-points, 512-point k-mesh for the density of states): 30 s on 16 vCPUs (Intel Xeon).", "r²SCAN+SOC single point with density of states (28 atoms, 64 k-points, 512-point k-mesh for the density of states): 49 s on 16 vCPUs (AMD EPYC).", "Together these used 61 vCPU-minutes."]}}